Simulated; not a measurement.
{"formula": "LaRhZn11", "space_group": "C2/m", "property": "optical response and colour of a metal", "method": {"name": "r²SCAN", "program": "dft", "known_error": "In our tests on 21 metals, its reflectance near 633 nm missed the measured one by 4 percentage points in the median, but by 19 to 28 in copper, TiN and AuAl₂, and in an earlier test by 38 in VN."}, "notes": ["The spectrum is that of independent particles, without local fields or spin–orbit coupling. The free electrons' damping isn't calculated, but taken as 0.1 eV. The transitions between bands are smeared by 0.1 eV, and their lifetimes, which would smooth peaks and dips, are left out.", "A reflectance is a flat surface's at normal incidence, and the colour is that of its mirror reflection in daylight. They and ε are means over polarisations. The film is free-standing and has that mean ε, and the sunlight is AM1.5G. The sphere is far smaller than the wavelength, and a value for a range is a mean over photon energy.", "r²SCAN misplaces the f levels of La, so the transitions from or to them are unreliable.", "The lowest plasmon is taken as the first energy at which ε₁ rises through zero with an ε₂ under 2, or under 5 if that zero is sharp. The strongest peak of energy loss can lie far higher. Over 8 eV ε₁ often grazes zero, so the plasmon can be many eV wide, and another zero could have counted. Its energy hasn't been tested against measurement."], "structure": {"cell": {"a": 5.06, "b": 12.727, "c": 6.824, "beta": 111.38}, "sites": [["La", "2a", 0, 0, 0], ["Rh", "2c", 0, 0, 0.5], ["Zn", "2d", 0, 0.5, 0.5], ["Zn", "4e", 0.25, 0.25, 0], ["Zn", "8j", 0.1153, 0.386, 0.2283], ["Zn", "8j", 0.1605, 0.176, 0.3594]], "relaxed_in": "r²SCAN", "starting_structure": "a calculated one from the Alexandria database"}, "values": {"unscreened_plasma_energy_of_free_electrons_eV": 4.21, "least_unscreened_plasma_energy_over_polarisations_eV": 3.55, "polarisation_of_plasmon_and_onset": "in the direction in which the crystal conducts best", "lowest_plasmon_eV": 12.57, "interband_onset_eV": null, "reflectance_percent": {"450 nm": 61, "550 nm": 62, "633 nm": 61, "650 nm": 62}, "permittivity_at_633_nm": {"ε1": -5.6, "ε2": 23}, "interband_ε2": {"0.5 eV": 128, "0.75 eV": 73, "1 eV": 48, "1.25 eV": 39, "1.5 eV": 29, "2 eV": 23, "3 eV": 14, "5 eV": 6.5}, "plasmonic_quality_−ε1/ε2_at_633_nm": 0.25, "colour_CIELAB": {"L*": 83, "a*": -1, "b*": 1, "C*": 1}, "sunlight_absorbed_by_an_opaque_piece_percent": 33, "daylight_through_a_10_nm_film_percent": 19, "width_of_hyperbolic_range_eV": 0.0, "absorption_of_a_small_sphere_in_water_um2_per_um3": {"400 to 700 nm": 14, "700 to 1350 nm": 3.9}, "mean_interband_ε2_from_800_to_2500_nm": 58}, "ground_state": {"method": "r²SCAN", "program": "dft", "energy_above_hull_meV_per_atom": 43, "magnetic_order": "none"}, "notes_on_the_results": {"notes": ["The free electrons' plasma energy is 4.21 eV (4.7 at 5° from a, 4.3 nearly perpendicular to the ab plane and 3.5 along b). The plasmon is given for light polarised in the direction in which the crystal conducts best. With the transitions between bands, the lowest plasmon lies at 12.57 eV, where that polarisation's ε₁ rises through zero and ε₂, with the free electrons' part, is 0.90.", "For light polarised in the direction in which the crystal conducts best, the ε₂ of the transitions between bands is already over 1 at 0.3 eV, the lowest energy that is looked at, so no onset is given. A clear window, in which it stays under 1 just above the plasmon, is looked for only where the plasmon lies under 5 eV.", "At 633 nm, depending on the polarisation, the reflectance runs from 58 to 65%, a contrast of 6 points by the unrounded values.", "The absorption of a small sphere of it in water has no strong, clear peak between 0.5 and 5 eV, but rises to 72 μm² per μm³ by 5 eV. The sphere's plasmon needs ε₁ near −3.5 and a small ε₂."]}, "run_times": {"this_property": ["r²SCAN single point with independent-particle optics (13 atoms, 375 k-points, 161 bands, k·p interpolation between the k-points): 76 s on 16 vCPUs (AMD EPYC)."]}}